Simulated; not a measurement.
{"formula": "CuPt2S4", "space_group": "P2/m", "property": "point defect", "of": {"defect": "Cl on S's site", "site": ["S", "2m", 0.2468, 0, 0.755]}, "method": {"name": "HSE06 supercell at one k-point, with the atoms held where r²SCAN left them after a search in PBEsol, and corrected for its size", "program": "VASP 6.6.1, with our DFT code for the band gap and the permittivities, and pydefect 0.10.1 for the correction", "known_error": "Twenty donors' levels were 0.13 eV from measured ones on average, but the eight deeper than 0.1 eV were 0.3 off and the worst 1.2."}, "notes": ["Only the nearest neighbours are listed, so longer bonds may be left out.", "The remaining notes are on the crystal's structure and ground state.", "r²SCAN puts Cu's and Ag's filled d levels too high, so such a compound's gap is typically 0.6 to 1.1 eV too narrow, and can close."], "structure": {"cell": {"a": 6.23, "b": 6.931, "c": 6.417, "beta": 115.22}, "sites": [["Cu", "2m", 0.1612, 0, 0.3577], ["Pt", "1b", 0, 0.5, 0], ["Pt", "1h", 0.5, 0.5, 0.5], ["Pt", "2j", 0.5, 0.2484, 0], ["S", "2m", 0.2468, 0, 0.755], ["S", "2n", 0.2366, 0.5, 0.783], ["S", "4o", 0.2834, 0.2676, 0.2308]], "relaxed_in": "r²SCAN", "starting_structure": "a calculated one from the Materials Project"}, "values": {"host_band_gap_eV": 0.9, "stable_charges": [1, 0], "transition_levels": [{"charges": "+1/0", "above_valence_band_eV": 0.82, "below_conduction_band_eV": 0.08}]}, "ground_state": {"method": "r²SCAN", "program": "our DFT code", "energy_above_hull_meV_per_atom": 0, "magnetic_order": "none"}, "notes_on_the_results": {"notes": ["Charges from +1 to −1 were calculated, in a supercell of 56 atoms whose images lie 9.7 Å apart. There, at one mean-value k-point, away from Γ, VASP relaxed 15 defect structures with PBEsol, and then, with r²SCAN, the best at each charge that the defect held. A relaxation stops, often at its first step in the second functional, once it is predicted to gain under 4 meV more in the first or 8 meV in the second, and that gain is counted. One that runs out of steps may have up to 50 meV left. The size correction (after Kumagai and Oba) uses a static permittivity of 14 to 25 by axis. Of three sites it is on the one that is lowest at a charge of +1, by 0.34 and 0.75 eV in PBEsol. Its other charges were started only there, and on another site its levels may differ.", "VASP then ran HSE06 on three of the defect's structures and on the perfect cell, with the atoms held. Those are the states that were stable in r²SCAN or might become so, and the hybrid hasn't tested any other charge. The valence-band top is the perfect cell's highest level, moved by r²SCAN's step from its k-point to the true top, and the gap of 0.9 eV is HSE06's by our DFT code. These values leave out spin–orbit coupling, which widens the ground state's gap by 0.07 eV.", "As the Fermi level rises through the gap, the defect's charge goes from +1 to 0. (+1/0) lies 0.82 eV above the valence-band top and 0.08 eV below the conduction-band bottom. No negative state was found to be stable in the gap (though the crossing (0/−1) lies only 0.15 eV inside the conduction band).", "Counting from the valence-band top, the study from r²SCAN's energies, in the same gap, has (+1/0) at 0.85 eV.", "At a charge of +1, it has 2 Pt at 2.44 Å and 2 Cu at 2.75 to 2.96 Å, where S had 2 Cu at 2.33 to 2.37 Å and 2 Pt at 2.41 Å. At a charge of 0, with one unpaired electron and 75% of the atoms' spin on one Pt and one S, it has 2 Pt at 2.45 to 2.67 Å and 2 Cu at 2.57 to 2.75 Å, where S had 2 Cu at 2.33 to 2.37 Å and 2 Pt at 2.41 Å."]}, "run_times": {"this_property": ["Our DFT code, r²SCAN single point (14 atoms, 40 k-points): 9 s on 4 vCPUs (AMD EPYC).", "Our DFT code, HSE06 single point with band energies (14 atoms, 72 k-points, bands at 6 k-points): 4.0 min on 16 vCPUs (AMD EPYC).", "Our DFT code, HSE06 single point (14 atoms, 72 k-points): 3.0 min on 16 vCPUs (AMD EPYC).", "Our DFT code, r²SCAN single point with band energies (14 atoms, 90 k-points, bands at 4 k-points): 18 s on 4 vCPUs (AMD EPYC).", "Our DFT code, r²SCAN DFPT Γ-point phonons, permittivity and Born charges with their ground state (14 atoms, 168 k-points, further k-points of its own for the field's response): 4.8 min on 16 vCPUs (AMD EPYC).", "pydefect, finite-size charge corrections, 16 runs: 2 to 3 s each on 4 vCPUs, summing to 35 s.", "Its runs, timed or not, include those on the perfect crystal, and the semilocal search for the defect's structures."]}}